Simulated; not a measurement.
{"formula": "VTe3", "space_group": "Cmcm", "property": "plasma frequency and Fermi velocity", "method": {"name": "r²SCAN+rVV10", "program": "The DFT code and BoltzTraP2 26.3.1", "known_error": "In our tests on 28 metals, its plasma frequencies missed the measured ones by 13% in the median and were mostly too high, most of all in the magnets Fe and FeSn, at 1.7 and 2.6 times the measured."}, "notes": ["BoltzTraP2 interpolated the bands from 143 irreducible k-points. The sums over the Fermi surface are at 300 K, without spin–orbit coupling. The plasma frequency is Drude's, unscreened. All electrons are taken to have one mean free path λ, which isn't calculated. Correlations that make electrons heavier are left out.", "These are the figures of the magnetic order that is given, and can change much with that order.", "The remaining notes are on the crystal's structure and ground state.", "r²SCAN+rVV10 can give a metal moments that are too large, or that the real one lacks, and can choose the wrong order."], "caution": "The crystal's structure or ground state is in some doubt; see the notes after the results.", "structure": {"cell": {"a": 3.548, "b": 13.513, "c": 8.417}, "sites": [["V", "4c", 0, 0.2377, 0.25], ["Te", "4c", 0, 0.5885, 0.25], ["Te", "8f", 0, 0.1486, 0.5643]], "relaxed_in": "r²SCAN+rVV10", "starting_structure": "a calculated one from the Alexandria database"}, "values": {"plasma_frequency_eV": 2.48, "rms_fermi_velocity_1e5_m_per_s": 3.98, "resistivity_times_mean_free_path_1e-16_ohm_m2": 34.4, "lowest_plasma_frequency_eV": 1.24, "highest_plasma_frequency_eV": 3.9, "resistivity_times_mean_free_path_along_best_axis_1e-16_ohm_m2": 15.0, "resistivity_times_mean_free_path_along_worst_axis_1e-16_ohm_m2": 103}, "ground_state": {"method": "r²SCAN+rVV10", "program": "dft", "energy_above_hull_meV_per_atom": 162, "magnetic_order": "antiferromagnetic"}, "notes_on_the_results": {"notes": ["The plasma frequency is 3.90 eV along a, 1.30 along b and 1.24 along c, with a root mean square of 2.48. On their own k-mesh, these sums have 0.37 states per eV and atom at the Fermi level.", "The resistivity times λ is 15.0 × 10⁻¹⁶ Ω m² along a, 91.5 along b and 103 along c, with a harmonic mean of 34.4.", "The remaining notes are on the crystal's structure and ground state.", "Another structure of this formula, one built by analogy with a form of CrTe₃, in space group P2_1/c, lies 105 meV per atom below the crystal.", "In its magnetic order, a distortion shifts atoms by up to 0.02 Å, which is averaged out in the structure that is given."]}, "run_times": {"this_property": ["r²SCAN+rVV10 single point with band energies, 3 runs (16 atoms, 324 k-points, spin-polarised): from 60 s (bands at 64 k-points) to 88 s (bands at 320 k-points) on 16 vCPUs (AMD EPYC), summing to 3.5 min.", "BoltzTraP2, band interpolation and Boltzmann transport, 2 runs (16 atoms, 24 bands): 5 s (64 irreducible k-points) and 6 s (143 irreducible k-points) on 4 vCPUs (AMD EPYC).", "Together these used 57 vCPU-minutes."]}}